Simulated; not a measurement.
{"formula": "BiPO4", "space_group": "P2_1/c", "property": "dielectric response", "method": {"name": "r²SCAN perturbation theory, at 0 K", "program": "dft", "known_error": "In our tests of r²SCAN on salts of Pb or Bi, without spin–orbit coupling, the static permittivity was typically 17% from the measured one and up to 68% (12 crystals), and no electronic permittivity under 10 was compared with a measurement."}, "notes": ["The indices and the reflectance, at normal incidence, hold well below the gap and above the vibrations, and the polarisability is by Clausius and Mossotti's relation. A single permittivity is a mean over directions, and the single index and the reflectance follow from the mean electronic permittivity. The principal indices are listed lowest first, and the birefringence is their spread.", "Tensors have x along a and y in the plane of a and b, and a Born tensor is that of the atom at its site's listed position, with a row for each direction of the field. An element's sites are numbered in the structure's order.", "The listed frequencies are harmonic, at Γ and transverse, with each degenerate set given once. Stability away from Γ wasn't calculated.", "The remaining notes are on the crystal's structure and ground state.", "With spin–orbit coupling a gap in r²SCAN is usually too narrow, so it needn't be nearer the real one than the gap without."], "structure": {"cell": {"a": 6.486, "b": 6.966, "c": 8.172, "beta": 126.43}, "sites": [["Bi", "4e", 0.1979, 0.1429, 0.2858], ["P", "4e", 0.315, 0.6623, 0.2018], ["O", "4e", 0.1418, 0.6577, 0.6233], ["O", "4e", 0.1814, 0.5067, 0.2393], ["O", "4e", 0.3542, 0.6014, 0.0376], ["O", "4e", 0.4072, 0.2042, 0.1155]], "relaxed_in": "r²SCAN", "starting_structure": "a calculated one from the Materials Project"}, "values": {"static_permittivity": 47.2, "electronic_permittivity": 4.18, "ionic_permittivity": 43.0, "refractive_index": 2.04, "principal_refractive_indices": [2.019, 2.032, 2.079], "birefringence": 0.06, "reflectance_below_the_gap": 0.118, "electronic_polarisability_Å3_per_formula_unit": 9.12, "static_permittivity_tensor": [[25.7, 0, -14.6], [0, 48.0, 0], [-14.6, 0, 67.8]], "electronic_permittivity_tensor": [[4.32, 0, -0.03], [0, 4.13, 0], [-0.03, 0, 4.08]], "born_charges_e": [{"site": "Bi", "mean": 5.06, "tensor": [[4.9, 0.1, -0.12], [0.2, 5.12, 0.1], [-0.18, 0.05, 5.17]]}, {"site": "P", "mean": 3.88, "tensor": [[4.8, 0.18, -0.06], [-0.07, 3.7, -0.07], [0.08, -0.14, 3.13]]}, {"site": "O1", "mean": -2.27, "tensor": [[-1.72, -0.63, -0.22], [-0.59, -3.04, -0.11], [-0.05, 0.14, -2.06]]}, {"site": "O2", "mean": -2.17, "tensor": [[-2.81, -0.42, 0.12], [-0.47, -2.72, 0.24], [0.03, 0.32, -0.97]]}, {"site": "O3", "mean": -2.34, "tensor": [[-2.79, 0.26, 0.4], [0.41, -1.71, -0.9], [0.32, -0.76, -2.5]]}, {"site": "O4", "mean": -2.16, "tensor": [[-2.37, -0.04, -0.12], [-0.05, -1.35, 0.84], [-0.2, 0.63, -2.76]]}], "infrared_active_frequencies_cm-1": [60, 64, 86, 100, 101, 147, 156, 165, 176, 195, 208, 220, 228, 255, 262, 372, 382, 467, 482, 519, 537, 547, 558, 586, 601, 918, 930, 946, 952, 993, 995, 1058, 1068], "permittivity_that_each_adds": [5.39, 19.4, 1.17, 2.75, 7.37, 1.95, 0.01, 3.15, 0.04, 0.03, 0.15, 0.07, 0.03, 0.01, 0.07, 0.0, 0.0, 0.01, 0.0, 0.09, 0.16, 0.01, 0.01, 0.27, 0.0, 0.19, 0.07, 0.1, 0.06, 0.08, 0.13, 0.21, 0.03], "other_optical_frequencies_cm-1": [52, 63, 73, 89, 98, 102, 130, 136, 167, 174, 177, 178, 186, 206, 225, 237, 274, 282, 384, 401, 455, 487, 519, 550, 552, 565, 591, 596, 931, 947, 968, 986, 988, 1017, 1044, 1048], "highest_polar_longitudinal_frequency_cm-1": 1155}, "measured": ["Measured: highest zone-centre phonon 1076 cm⁻¹ (FTIR of powder)."], "ground_state": {"method": "r²SCAN", "program": "dft", "energy_above_hull_meV_per_atom": 0, "magnetic_order": "none"}, "notes_on_the_results": {"notes": ["Of the 43.0 that the ions add to the mean permittivity, 19.4 comes from the vibration at 64 cm⁻¹ (kinetic energy 45% Bi, 39% O and 16% P), 7.37 from that at 101 cm⁻¹ (48% Bi, 39% O and 12% P) and 5.39 from that at 60 cm⁻¹ (87% Bi). The polar vibrations' mean frequency, weighted by what each adds and taken over inverse squares, is 75 cm⁻¹.", "The lowest optical vibration's kinetic energy is 98% Bi, and the highest one's 58% O and 42% P.", "The structure's symmetry forbids piezoelectricity.", "The remaining notes are on the crystal's structure and ground state.", "Without spin–orbit coupling, a wide gap in r²SCAN of an oxide of Bi is typically within about 10% of the measured edge of absorption."]}, "run_times": {"this_property": ["r²SCAN DFPT Γ-point phonons, permittivity and Born charges with their ground state (24 atoms, 36 k-points, further k-points of its own for the field's response): 58 s on 16 vCPUs (AMD EPYC)."]}}